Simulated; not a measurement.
{"formula": "Tl2S", "space_group": "P-3m1", "property": "relaxed structure and ground state", "method": {"name": "BEEF-vdW", "program": "VASP 6.6.1", "in_general": "The crystal is relaxed with density functional theory in VASP, a plane-wave PAW code, using BEEF-vdW, a nonlocal van der Waals functional that was trained on molecules, solids and surfaces, with spin. DFT starts from a learned potential's guess (PET-MAD or PET-OMat) where that lies near the starting structure, and from the starting structure too where the guess goes far. A few collinear magnetic orders are tried wherever a moment survives, and the relaxation keeps the starting symmetry unless such an order lowers it. All this is at 0 K, for perfectly ordered crystals, without zero-point energy, spin–orbit coupling or a Hubbard U. VASP gives the energies, forces and stresses, and our own optimiser moves the atoms and the cell, with the stress corrected for the finite cutoff.", "caveats": ["Spin–orbit coupling, which is left out, may narrow or close this gap. In our tests on 202 insulators with thallium, pooled over methods from PBE and r²SCAN to hybrids and G₀W₀, it took 0.15 eV off the gap in the median, and up to 1.0."]}, "structure": {"cell": {"a": 4.323, "c": 6.714}, "sites": [["Tl", "2d", "1/3", "2/3", 0.2492], ["S", "1a", 0, 0, 0]], "relaxed_in": "BEEF-vdW", "starting_structure": "a measured one from the Crystallography Open Database", "before_relaxation": {"space_group": "R3", "cell": {"a": 12.15, "c": 18.19}, "sites": [["Tl", "9b", 0.0773, 0.8743, 0], ["Tl", "9b", 0.0935, 0.562, 0.9812], ["Tl", "9b", 0.0948, 0.5679, 0.3122], ["Tl", "9b", 0.1986, 0.426, 0.8494], ["Tl", "9b", 0.2045, 0.0791, 0.8298], ["Tl", "9b", 0.2066, 0.0821, 0.496], ["S", "3a", 0, 0, 0.1146], ["S", "3a", 0, 0, 0.3859], ["S", "3a", 0, 0, 0.7187], ["S", "9b", 0.0025, 0.663, 0.105], ["S", "9b", 0.0099, 0.3425, 0.7248]]}}, "values": {"volume_Å3_per_atom": 36.23, "density_g_per_cm3": 6.73, "formation_energy_eV_per_atom": -0.398, "band_gap_eV": 0.56, "least_direct_gap_eV": 0.66, "magnetic_order": "none"}, "measured": ["The calculation began from the structure of COD 9012277 (Giester et al., Journal of Solid State Chemistry, 2002, doi:10.1006/jssc.2002.9711)."], "notes_on_the_results": {"notes": ["Relaxed Tl₂S: space group P-3m1, 3 atoms in the primitive cell, 36.23 Å³ per atom, 6.73 g/cm³", "The crystal began in space group R3 with 27 atoms in the primitive cell, and ended within 0.03 Å of this higher symmetry.", "Neighbours: Tl has 3 S at 3.01 Å [TlS₃ trigonal pyramid]. S has 6 Tl at 3.01 Å [STl₆ octahedron].", "The strongest bonds, judged by their lengths, form layers, and the shortest contact between those is Tl–Tl at 4.19 Å.", "DFT ends in this structure both from the starting structure and from a learned potential's guess.", "Formation energy: −0.398 eV per atom, from hcp Tl (space group P6_3/mmc) and orthorhombic S₈ (space group Fddd).", "Magnetism: no moments survive from a start with parallel spins.", "Band gap (BEEF-vdW): 0.56 eV, indirect, from Γ to M. The least direct gap is 0.66 eV, at Γ. Spin–orbit coupling, which is left out, may narrow or close this gap. In our tests on 202 insulators with thallium, pooled over methods from PBE and r²SCAN to hybrids and G₀W₀, it took 0.15 eV off the gap in the median, and up to 1.0."]}, "run_times": {"this_calculation": ["The learned potential PET-MAD, first guess at the structure, which DFT may not use (27 atoms): 13 s on 4 vCPUs (AMD EPYC).", "VASP, BEEF-vdW single point, 2 runs (27 atoms, 9 k-points, spin-polarised, light settings): 1.9 to 3.5 min each on 32 vCPUs.", "VASP, BEEF-vdW single point, 2 runs: 20 s (3 atoms, 240 k-points) and 1.9 min (9 atoms, 3×3×3 k-mesh, spin-polarised, light settings) on 16 vCPUs.", "The learned potential PET-OMat, finite-difference Hessian to precondition DFT's relaxation, 9 runs: from 8 s to 19 s (both of those: 27 atoms) on 4 vCPUs, summing to 1.9 min.", "VASP, BEEF-vdW relaxation, 7 runs (27 atoms): from 6.8 min (9 k-points, 3 steps) to 48 min (9 k-points, 10 steps) on 32 vCPUs, summing to 3.3 h.", "VASP, BEEF-vdW relaxation, 2 runs (9 atoms): 3.8 min (80 k-points, 3 steps) and 4.2 min (36 k-points, 4 steps) on 16 vCPUs (AMD EPYC).", "VASP, BEEF-vdW single point with band energies (3 atoms, 240 k-points, bands at 162 k-points): 43 s on 16 vCPUs (Intel Xeon).", "Together these used 112 vCPU-hours."]}}